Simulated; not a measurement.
{"formula": "KScS2", "space_group": "R-3m", "property": "elastic stiffness", "method": {"name": "r²SCAN, from the stresses under strains of about 1% with the atoms relaxed, at 0 K", "program": "dft", "known_error": "In our tests of r²SCAN on semiconductors and insulators without moments, the bulk modulus was typically 6% from the measured one (167 crystals), and the shear modulus 4%, mostly too high (57)."}, "notes": ["The constants are the independent ones, in Voigt's notation, with x along a and y in the plane of a and b.", "The first three moduli are a polycrystal's, as Hill's means of Reuss's and Voigt's bounds, and they give the sound speeds and the Debye temperature. The hydrostatic bulk modulus is a single crystal's, in the limit of zero pressure. The minimum conductivity is Cahill's estimate of what vibrations alone would carry in the same solid fully disordered, at high temperature, and isn't the crystal's.", "An elastically stable crystal can still have unstable vibrations.", "The remaining notes are on the crystal's structure and ground state.", "The gap in r²SCAN is typically 20 to 30% too narrow, by our tests."], "structure": {"cell": {"a": 3.827, "c": 21.758}, "sites": [["K", "3a", 0, 0, 0], ["Sc", "3b", 0, 0, 0.5], ["S", "6c", 0, 0, 0.231]], "relaxed_in": "r²SCAN", "starting_structure": "a measured one from the Crystallography Open Database"}, "values": {"bulk_modulus_GPa": 53.6, "shear_modulus_GPa": 34.8, "young_modulus_GPa": 85.8, "poisson_ratio": 0.23, "elastically_stable": true, "elastic_constants_GPa": {"C11": 107, "C12": 29.5, "C13": 28.4, "C33": 97.1, "C44": 33.8, "C14": 10.8}, "density_g_per_cm3": 2.68, "hydrostatic_bulk_modulus_GPa": 53.6, "bulk_modulus_bounds_GPa": [53.6, 53.6], "shear_modulus_bounds_GPa": [33.4, 36.2], "universal_anisotropy_index": 0.41, "bulk_over_shear_modulus": 1.54, "young_moduli_along_x_y_z_GPa": [88.4, 88.4, 85.2], "linear_compressibilities_along_x_y_z_per_TPa": [5.92, 5.92, 6.83], "longitudinal_sound_speed_km_per_s": 6.11, "transverse_sound_speed_km_per_s": 3.61, "mean_sound_speed_km_per_s": 4.0, "debye_temperature_K": 418, "minimum_lattice_thermal_conductivity_W_per_m_K": 0.92}, "ground_state": {"method": "r²SCAN", "program": "dft", "energy_above_hull_meV_per_atom": 0, "magnetic_order": "none"}, "run_times": {"this_property": ["r²SCAN relaxation in a fixed cell for the elastic constants, 3 runs (4 atoms, 242 k-points): from 4 s (3 steps) to 5 s (2 steps) on 16 vCPUs (Intel Xeon), summing to 13 s.", "r²SCAN relaxation in a fixed cell for the elastic constants (4 atoms, 242 k-points, 2 steps): 3 s on one H100 GPU.", "r²SCAN relaxation in a fixed cell for the elastic constants (4 atoms, 242 k-points, 1 step): 5 s on 4 vCPUs (Intel Xeon).", "Together these used 3.8 vCPU-minutes and 3 s of an H100."]}}